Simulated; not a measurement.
{"formula": "Sc6TeSe5", "space_group": "C2/m", "property": "relaxed structure and formation energy", "method": {"name": "r²SCAN", "program": "dft", "known_error": "On compounds other than oxides and halides in our tests, it missed measured formation enthalpies by 0.06 eV per atom and volumes by 1.6% on average. Its competing phases and elements may have used any of our builds. Put on one zero, their energies agreed within 0.13 meV per atom in nine of ten, but about one magnetic run in fifty ended in another state."}, "notes": ["A learned potential took the relaxation's first steps, and DFT finished it. No distortion of lower symmetry was looked for, except any that an order of spins or orbitals brings, so the crystal may be unstable against one.", "The values with spin–orbit coupling rest on a further run, with no atom moved. All the others leave it out.", "The hull is built from a list of measured and predicted phases of these elements, in the same method. Most of those were relaxed by a learned potential and then loosely by DFT, which in a few left the potential's cell as it was.", "In our tests the cohesive energies of 22 transition metals missed by 0.4 eV per atom on average, and a compound carries its elements' errors in proportion.", "The states at the Fermi level are averaged over about 0.1 eV.", "A label such as Sc1 counts that element's sites, in the structure's order.", "Our list of phases has no other structure of this formula, so none was compared."], "values": {"formation_energy_eV_per_atom": -1.705, "energy_above_hull_meV_per_atom": 56, "cohesive_energy_eV_per_atom": 4.96, "band_gap_eV": 0.0, "states_at_fermi_level_per_eV_per_atom": 0.57, "unenhanced_sommerfeld_coefficient_mJ_per_K2_per_mol_of_atoms": 1.34, "density_g_per_cm3": 5.16, "volume_Å3_per_atom": 21.23, "magnetic_order": "none", "formation_energy_with_spin_orbit_eV_per_atom": -1.702, "band_gap_with_spin_orbit_eV": 0.0, "states_at_fermi_level_with_spin_orbit_per_eV_per_atom": 0.57, "dimensions_of_bonding": 3, "is_polar": false, "nearest_neighbours_Å": {"Sc–Se": 2.62, "Sc–Te": 2.92}, "neighbours": {"Sc1": "5 Se (1 at 2.62, 2 at 2.71 and 2 at 2.79 Å) and 1 Te at 2.92 Å [ScSe₅Te octahedron, angles 87 to 93°]", "Sc2": "5 Se at 2.66 to 2.81 Å, 1 Te at 2.95 Å and 2 Sc at 3.59 and 3.61 Å [ScSe₅Te octahedron, angles 85 to 96°]", "Te": "6 Sc (2 at 2.92 and 4 at 2.95 Å)", "Se1": "6 Sc (2 at 2.62 and 4 at 2.72 Å)", "Se2": "6 Sc (2 at 2.79 and 4 at 2.81 Å)", "Se3": "6 Sc (2 at 2.66, 2 at 2.71 and 2 at 2.74 Å)"}, "lowest_mixture_of_other_formulas": [{"formula": "ScSe", "space_group": "P6_3/mmc", "share_of_atoms": 0.667, "formation_energy_eV_per_atom": -1.836, "structure_is_by_analogy": true}, {"formula": "Sc2TeSe", "space_group": "P6_3/mmc", "share_of_atoms": 0.333, "formation_energy_eV_per_atom": -1.611, "structure_is_by_analogy": true}], "energy_above_that_mixture_meV_per_atom": 56}, "structure": {"cell": {"a": 6.782, "b": 11.763, "c": 6.777, "beta": 109.58}, "sites": [["Sc", "4i", 0.2629, 0, 0.7359], ["Sc", "8j", 0.2328, 0.3257, 0.7257], ["Te", "2a", 0, 0, 0], ["Se", "2d", 0, 0.5, 0.5], ["Se", "4g", 0, 0.3313, 0], ["Se", "4h", 0, 0.1589, 0.5]], "relaxed_in": "r²SCAN", "before_relaxation": {"source": "a calculated one from the Alexandria database", "space_group": "C2/m", "cell": {"a": 6.797, "b": 11.796, "c": 6.8, "beta": 109.6}, "sites": [["Sc", "4i", 0.2655, 0, 0.7382], ["Sc", "8j", 0.2328, 0.3252, 0.7261], ["Te", "2a", 0, 0, 0], ["Se", "2d", 0, 0.5, 0.5], ["Se", "4g", 0, 0.3309, 0], ["Se", "4h", 0, 0.1579, 0.5]]}}, "notes_on_the_results": {"notes": ["Through its 1 Te and 5 Se, each Sc shares edges with 12 Sc, and corners with 6 Sc (Sc–Se/Te–Sc 172 to 180°).", "The formation energy is relative to hcp Sc (ferromagnetic in r²SCAN, unlike the real metal; the moments lower that metal by about 40 meV per Sc atom), trigonal Te and trigonal Se.", "The ScSe in the mixture lies 33 meV per atom below a measured form, which is in space group Fm-3m (COD 1537916).", "No lower state came from starting with parallel or opposed spins. The first, coarse run had moments, which died in the relaxation."]}, "run_times": {"relaxation_and_ground_state": ["The learned potential PET-MAD, first guess at the structure, which DFT may not use (12 atoms): 9 s on 4 vCPUs (AMD EPYC).", "r²SCAN single point, 3 runs (12 atoms): from 14 s (160 k-points, light settings) to 20 s (32 k-points, spin-polarised) on 4 vCPUs (AMD EPYC), summing to 51 s.", "r²SCAN single point, 9 runs: from 12 s to 25 s (both of those: 12 atoms, 135 k-points, spin-polarised, light settings) on 16 vCPUs (AMD EPYC), summing to 2.5 min.", "r²SCAN relaxation, 2 runs (12 atoms, 180 k-points, spin-polarised, 5 steps): 27 to 31 s each on 16 vCPUs (AMD EPYC).", "r²SCAN single point with band energies (12 atoms, 192 k-points, bands at 269 k-points): 24 s on 16 vCPUs (AMD EPYC).", "r²SCAN single point with density of states (12 atoms, 80 k-points, 640-point k-mesh for the density of states): 12 s on 16 vCPUs (AMD EPYC).", "r²SCAN+SOC single point with density of states (12 atoms, 80 k-points, 640-point k-mesh for the density of states): 59 s on 16 vCPUs (AMD EPYC).", "Together these used 86 vCPU-minutes."]}}